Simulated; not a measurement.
{"pair": "Li–Cu", "atomic_numbers": [3, 29], "series": ["Short-range repulsion between Li and another atom", "Short-range repulsion between Cu and another atom"], "about": "The energy of two neutral atoms as they're pushed together, over that of the separate atoms in the same method. It sets how an ion scatters and slows in plasma etching, sputtering and implantation. Each value is that of the lowest electronic state found with the nuclei at rest. A real collision can be too fast to stay in that state, and can eject electrons, and in a solid the neighbours change the last few eV.", "method": "All-electron calculations in PySCF, spin-unrestricted, with scalar relativity (spin-free X2C), Gaussian nuclei, density fitting and no spin–orbit coupling. The basis is Dyall's uncontracted all-electron triple-zeta one, to which we added even-tempered diffuse functions, and d and f functions in its gaps. It has no counterpoise correction. Of the functionals, r²SCAN is the main one, and only ωB97M-V has a term for dispersion.", "search": "At each distance r²SCAN searched the spins and the numbers of filled σ, π, δ and φ orbitals, in the like double-zeta basis, with real orbitals and the symmetry C2v. It moved one electron at a time, tried the neighbouring distances' configurations and orbitals, and tried opposite spins on the two atoms. The other methods ranked up to twelve of its configurations within 2 eV of its lowest, in that basis. Its own lowest few and each of theirs were then run in the triple-zeta basis, where each method gives its lowest. They all start from r²SCAN's orbitals, so they can miss a state that it puts higher or lacks, as where Hartree–Fock would part the two spins further, or slide into another of the same symmetry. No solution's stability was tested, so one may be a saddle point, and too high. For each free atom, up to eight within 2 eV were run in every method. A d-block atom was also run from every high-spin filling of its s and d orbitals, and of their hybrids. Under about 100 eV, Hartree–Fock then made a like search of its own for the pair, and gives the lower of its two results. MP2 and CCSD(T) weren't run on that search's states.", "correlated_methods": "CCSD(T) is unrestricted MP2 in the triple-zeta basis, plus the difference between CCSD(T) and MP2 in the double-zeta one, without its highest empty orbitals. For the pair it's the lowest over the configurations that are lowest in r²SCAN, ωB97M-V or MP2. A run with an amplitude over 0.6 has broken down, and isn't counted, for the pair or for an atom. CCSD(T) also needs the same Hartree–Fock determinant in both bases. So under 100 eV it isn't given where a jump in the difference between their MP2 correlation energies suggests otherwise, as at about 0.2% of points. MP2 and CCSD(T) correlate all 32 electrons.", "formulas": "ZBL, Kr–C and Molière aren't calculations of this pair. They're the general screened Coulomb formulas that simulators of sputtering and implantation use, with the last two on Firsov's screening length, as in SDTrimSP's manual (Mutzke et al., report IPP 2019-02).", "numerical_checks": "A sample of 89 pairs was searched again, about twice as widely. Atoms with open d shells are the hardest to search, and there is one such atom in 39 of those pairs, and two in 14. Of the sample's 1845 distances, the second search was over 0.05 eV lower at 5 (at worst by 0.08 eV, for Mg–La at 2.2 Å, or 4% of its energy of 2.11 eV), and the first at 4 (at worst by 0.12 eV, for Br–Zr at 2 Å, or 7.1% of its energy of -1.67 eV). At 24 test geometries of 12 pairs, a much finer grid, exact integrals on the same density, and dropping fewer nearly dependent functions each moved r²SCAN's repulsion by at most 0.004 eV, and at most 0.7%.", "lab_check": "This sort of pair hasn't been checked against measurements, which we have only for pairs of noble gases. Pairs of noble gases missed our check against 26 curves of 14 pairs, which were fitted to the scattering of fast beams between 1954 and 1974, and mostly come from one review (Leonas, Sov. Phys. Usp. 15, 266 (1973)). At the middles of those curves, from 0.4 to 78 eV, r²SCAN's closest approach is off by a mean 5.4% (the mark was 5%, the signed mean is +3.7% and the worst 13%), CCSD(T)'s by 5.4% and the ZBL formula's by 9.7%. In its changes between pairs, of a mean 0.61 Å, r²SCAN is off by 21% (the mark was a third), with the right sign in 219 of the 222 over 0.1 Å.", "free_atoms_in_r²SCAN": {"Li": {"spin": 1, "highest_filled_level_eV": -3.26}, "Cu": {"spin": 1, "highest_filled_level_eV": -4.91}}, "energies_eV": [{"distance_Å": 0.07, "r²SCAN": 10675.8, "LDA": 10675.1, "PBE0": 10675.6, "ωB97M-V": 10676.6, "Hartree–Fock": 10675.4, "MP2": 10676.9, "CCSD(T)": 10675.5, "ZBL": 10758.7, "Kr–C": 10971.6, "Molière": 10441.7}, {"distance_Å": 0.1, "r²SCAN": 6258.8, "LDA": 6257.2, "PBE0": 6258.3, "ωB97M-V": 6259.2, "Hartree–Fock": 6258.2, "MP2": 6259.7, "CCSD(T)": 6258.3, "ZBL": 6313.5, "Kr–C": 6433.7, "Molière": 6141.5}, {"distance_Å": 0.125, "r²SCAN": 4375.0, "LDA": 4372.9, "PBE0": 4374.6, "ωB97M-V": 4375.5, "Hartree–Fock": 4374.6, "MP2": 4376.2, "CCSD(T)": 4374.7, "ZBL": 4409.1, "Kr–C": 4492.8, "Molière": 4297.2}, {"distance_Å": 0.15, "r²SCAN": 3199.0, "LDA": 3196.9, "PBE0": 3198.6, "ωB97M-V": 3199.5, "Hartree–Fock": 3198.5, "MP2": 3200.4, "CCSD(T)": 3198.8, "ZBL": 3231.2, "Kr–C": 3297.1, "Molière": 3158.1}, {"distance_Å": 0.2, "r²SCAN": 1841.0, "LDA": 1839.6, "PBE0": 1840.8, "ωB97M-V": 1841.4, "Hartree–Fock": 1839.8, "MP2": 1842.3, "CCSD(T)": 1840.6, "ZBL": 1904.7, "Kr–C": 1958.0, "Molière": 1882.6}, {"distance_Å": 0.25, "r²SCAN": 1128.3, "LDA": 1127.4, "PBE0": 1128.2, "ωB97M-V": 1128.5, "Hartree–Fock": 1126.5, "MP2": 1129.4, "CCSD(T)": 1127.5, "ZBL": 1216.9, "Kr–C": 1266.1, "Molière": 1227.8}, {"distance_Å": 0.3, "r²SCAN": 728.6, "LDA": 727.7, "PBE0": 728.5, "ωB97M-V": 728.6, "Hartree–Fock": 726.6, "MP2": 729.6, "CCSD(T)": 727.6, "ZBL": 820.0, "Kr–C": 865.2, "Molière": 851.8}, {"distance_Å": 0.35, "r²SCAN": 493.4, "LDA": 492.4, "PBE0": 493.3, "ωB97M-V": 493.5, "Hartree–Fock": 491.6, "MP2": 494.4, "CCSD(T)": 492.5, "ZBL": 574.5, "Kr–C": 614.7, "Molière": 618.1}, {"distance_Å": 0.4, "r²SCAN": 348.4, "LDA": 347.2, "PBE0": 348.3, "ωB97M-V": 348.6, "Hartree–Fock": 347.1, "MP2": 349.6, "CCSD(T)": 347.8, "ZBL": 414.9, "Kr–C": 449.5, "Molière": 463.8}, {"distance_Å": 0.45, "r²SCAN": 254.5, "LDA": 253.1, "PBE0": 254.5, "ωB97M-V": 254.7, "Hartree–Fock": 253.8, "MP2": 255.8, "CCSD(T)": 254.2, "ZBL": 307.0, "Kr–C": 336.2, "Molière": 357.0}, {"distance_Å": 0.5, "r²SCAN": 190.2, "LDA": 188.7, "PBE0": 190.3, "ωB97M-V": 190.6, "Hartree–Fock": 190.4, "MP2": 191.7, "CCSD(T)": 190.3, "ZBL": 231.8, "Kr–C": 256.1, "Molière": 280.3}, {"distance_Å": 0.6, "r²SCAN": 109.7, "LDA": 108.0, "PBE0": 109.9, "ωB97M-V": 110.0, "Hartree–Fock": 111.0, "MP2": 110.9, "CCSD(T)": 110.0, "ZBL": 138.8, "Kr–C": 155.3, "Molière": 180.3}, {"distance_Å": 0.7, "r²SCAN": 63.87, "LDA": 62.29, "PBE0": 64.17, "ωB97M-V": 64.16, "Hartree–Fock": 65.73, "MP2": 64.42, "CCSD(T)": 64.13, "ZBL": 87.41, "Kr–C": 98.6, "Molière": 120.6}, {"distance_Å": 0.8, "r²SCAN": 37.53, "LDA": 36.11, "PBE0": 37.85, "ωB97M-V": 37.77, "Hartree–Fock": 39.73, "MP2": 37.8, "CCSD(T)": 37.68, "ZBL": 57.17, "Kr–C": 64.91, "Molière": 82.79}, {"distance_Å": 0.9, "r²SCAN": 22.4, "LDA": 21.16, "PBE0": 22.74, "ωB97M-V": 22.62, "Hartree–Fock": 24.64, "MP2": 22.65, "CCSD(T)": 22.5, "ZBL": 38.5, "Kr–C": 43.99, "Molière": 57.91}, {"distance_Å": 1.0, "r²SCAN": 13.62, "LDA": 12.54, "PBE0": 13.96, "ωB97M-V": 13.82, "Hartree–Fock": 15.78, "MP2": 13.9, "CCSD(T)": 13.7, "ZBL": 26.54, "Kr–C": 30.51, "Molière": 41.07}, {"distance_Å": 1.1, "r²SCAN": 8.372, "LDA": 7.413, "PBE0": 8.722, "ωB97M-V": 8.556, "Hartree–Fock": 10.52, "MP2": 8.667, "CCSD(T)": 8.447, "ZBL": 18.65, "Kr–C": 21.57, "Molière": 29.44}, {"distance_Å": 1.2, "r²SCAN": 5.08, "LDA": 4.22, "PBE0": 5.438, "ωB97M-V": 5.258, "Hartree–Fock": 7.244, "MP2": 5.388, "CCSD(T)": 5.164, "ZBL": 13.32, "Kr–C": 15.49, "Molière": 21.29}, {"distance_Å": 1.3, "r²SCAN": 2.902, "LDA": 2.118, "PBE0": 3.264, "ωB97M-V": 3.074, "Hartree–Fock": 5.097, "MP2": 3.211, "CCSD(T)": 2.994, "ZBL": 9.645, "Kr–C": 11.26, "Molière": 15.5}, {"distance_Å": 1.4, "r²SCAN": 1.393, "LDA": 0.668, "PBE0": 1.756, "ωB97M-V": 1.558, "Hartree–Fock": 3.611, "MP2": 1.69, "CCSD(T)": 1.488, "ZBL": 7.073, "Kr–C": 8.275, "Molière": 11.36}, {"distance_Å": 1.5, "r²SCAN": 0.317, "LDA": -0.363, "PBE0": 0.675, "ωB97M-V": 0.47, "Hartree–Fock": 2.539, "MP2": 0.593, "CCSD(T)": 0.408, "ZBL": 5.246, "Kr–C": 6.132, "Molière": 8.364}, {"distance_Å": 1.6, "r²SCAN": -0.461, "LDA": -1.101, "PBE0": -0.11, "ωB97M-V": -0.321, "Hartree–Fock": 1.746, "MP2": -0.207, "CCSD(T)": -0.377, "ZBL": 3.932, "Kr–C": 4.577, "Molière": 6.187}, {"distance_Å": 1.8, "r²SCAN": -1.414, "LDA": -1.987, "PBE0": -1.084, "ωB97M-V": -1.307, "Hartree–Fock": 0.709, "MP2": -1.192, "CCSD(T)": -1.347, "ZBL": 2.273, "Kr–C": 2.593, "Molière": 3.424}], "closest_approach": {"about": "The turning point of a head-on collision with that energy in the centre-of-mass frame, by interpolating each method's energies.", "values": [{"energy_eV": 1, "distance_Å": {"r²SCAN": 1.433, "LDA": 1.374, "PBE0": 1.466, "ωB97M-V": 1.447, "Hartree–Fock": 1.728, "MP2": 1.459, "CCSD(T)": 1.441, "ZBL": 2.126, "Kr–C": 2.149, "Molière": 2.229}, "formulas'_errors_in_%_of_r²SCAN's_distance": {"ZBL": 48.4, "Kr–C": 50.0, "Molière": 55.6}, "of_the_methods_but_Hartree–Fock": {"spread_in_%_of_r²SCAN's_distance": 6.5, "against_ZBL": "all stop the atoms closer together"}}, {"energy_eV": 3, "distance_Å": {"r²SCAN": 1.295, "LDA": 1.253, "PBE0": 1.315, "ωB97M-V": 1.304, "Hartree–Fock": 1.453, "MP2": 1.312, "CCSD(T)": 1.3, "ZBL": 1.697, "Kr–C": 1.748, "Molière": 1.845}, "formulas'_errors_in_%_of_r²SCAN's_distance": {"ZBL": 31.1, "Kr–C": 35.0, "Molière": 42.5}, "of_the_methods_but_Hartree–Fock": {"spread_in_%_of_r²SCAN's_distance": 4.8, "against_ZBL": "all stop the atoms closer together"}}, {"energy_eV": 10, "distance_Å": {"r²SCAN": 1.064, "LDA": 1.043, "PBE0": 1.071, "ωB97M-V": 1.067, "Hartree–Fock": 1.113, "MP2": 1.07, "CCSD(T)": 1.065, "ZBL": 1.289, "Kr–C": 1.338, "Molière": 1.441}, "formulas'_errors_in_%_of_r²SCAN's_distance": {"ZBL": 21.2, "Kr–C": 25.8, "Molière": 35.5}, "of_the_methods_but_Hartree–Fock": {"spread_in_%_of_r²SCAN's_distance": 2.6, "against_ZBL": "all stop the atoms closer together"}}, {"energy_eV": 30, "distance_Å": {"r²SCAN": 0.843, "LDA": 0.834, "PBE0": 0.845, "ωB97M-V": 0.844, "Hartree–Fock": 0.858, "MP2": 0.845, "CCSD(T)": 0.844, "ZBL": 0.966, "Kr–C": 1.005, "Molière": 1.094}, "formulas'_errors_in_%_of_r²SCAN's_distance": {"ZBL": 14.6, "Kr–C": 19.2, "Molière": 29.8}, "of_the_methods_but_Hartree–Fock": {"spread_in_%_of_r²SCAN's_distance": 1.3, "against_ZBL": "all stop the atoms closer together"}}, {"energy_eV": 100, "distance_Å": {"r²SCAN": 0.617, "LDA": 0.614, "PBE0": 0.617, "ωB97M-V": 0.618, "Hartree–Fock": 0.62, "MP2": 0.619, "CCSD(T)": 0.618, "ZBL": 0.67, "Kr–C": 0.697, "Molière": 0.749}, "formulas'_errors_in_%_of_r²SCAN's_distance": {"ZBL": 8.6, "Kr–C": 12.9, "Molière": 21.4}, "of_the_methods_but_Hartree–Fock": {"spread_in_%_of_r²SCAN's_distance": 0.8, "against_ZBL": "all stop the atoms closer together"}}, {"energy_eV": 300, "distance_Å": {"r²SCAN": 0.4232, "LDA": 0.4226, "PBE0": 0.4232, "ωB97M-V": 0.4234, "Hartree–Fock": 0.4227, "MP2": 0.4239, "CCSD(T)": 0.423, "ZBL": 0.454, "Kr–C": 0.4705, "Molière": 0.4856}, "formulas'_errors_in_%_of_r²SCAN's_distance": {"ZBL": 7.3, "Kr–C": 11.2, "Molière": 14.7}, "of_the_methods_but_Hartree–Fock": {"spread_in_%_of_r²SCAN's_distance": 0.3, "against_ZBL": "all stop the atoms closer together"}}, {"energy_eV": 1000, "distance_Å": {"r²SCAN": 0.2633, "LDA": 0.2632, "PBE0": 0.2633, "ωB97M-V": 0.2633, "Hartree–Fock": 0.2631, "MP2": 0.2634, "CCSD(T)": 0.2632, "ZBL": 0.2742, "Kr–C": 0.2803, "Molière": 0.2772}, "formulas'_errors_in_%_of_r²SCAN's_distance": {"ZBL": 4.1, "Kr–C": 6.5, "Molière": 5.3}, "of_the_methods_but_Hartree–Fock": {"spread_in_%_of_r²SCAN's_distance": 0.1, "against_ZBL": "all stop the atoms closer together"}}, {"energy_eV": 3000, "distance_Å": {"r²SCAN": 0.1554, "LDA": 0.1553, "PBE0": 0.1554, "ωB97M-V": 0.1554, "Hartree–Fock": 0.1554, "MP2": 0.1554, "CCSD(T)": 0.1554, "ZBL": 0.1564, "Kr–C": 0.1583, "Molière": 0.1545}, "formulas'_errors_in_%_of_r²SCAN's_distance": {"ZBL": 0.7, "Kr–C": 1.9, "Molière": -0.6}, "of_the_methods_but_Hartree–Fock": {"spread_in_%_of_r²SCAN's_distance": 0.1, "against_ZBL": "all stop the atoms closer together"}}]}, "momentum_transfer_cross_section": {"about": "The classical scattering integral of 1 − cos θ over the impact area, at that energy in the centre-of-mass frame, by our own quadrature. A calculated curve counts only where it's positive, so the pair's attraction is left out. The nuclear stopping is the energy that the moving atom loses to one at rest, integrated over the impact area, and so is that area times half its loss in a head-on collision. It's for the elements' mean masses, and leaves out electronic stopping.", "values": [{"energy_eV": 100, "area_Å²": {"r²SCAN": 1.48, "LDA": 1.46, "PBE0": 1.48, "ωB97M-V": 1.48, "MP2": 1.49, "CCSD(T)": 1.48, "ZBL": 1.8, "Kr–C": 1.95, "Molière": 2.3}, "formulas'_errors_in_%_of_r²SCAN's_area": {"ZBL": 21.7, "Kr–C": 31.7, "Molière": 55.2}, "nuclear_stopping": {"Li on Cu": {"energy_in_the_laboratory_eV": 111, "eV_Å²": {"r²SCAN": 29.2, "ZBL": 35.5}}, "Cu on Li": {"energy_in_the_laboratory_eV": 1016, "eV_Å²": {"r²SCAN": 267.0, "ZBL": 325.0}}}}, {"energy_eV": 300, "area_Å²": {"r²SCAN": 0.755, "LDA": 0.751, "PBE0": 0.755, "ωB97M-V": 0.756, "MP2": 0.759, "CCSD(T)": 0.755, "ZBL": 0.87, "Kr–C": 0.939, "Molière": 1.05}, "formulas'_errors_in_%_of_r²SCAN's_area": {"ZBL": 15.2, "Kr–C": 24.4, "Molière": 38.6}, "nuclear_stopping": {"Li on Cu": {"energy_in_the_laboratory_eV": 333, "eV_Å²": {"r²SCAN": 44.6, "ZBL": 51.4}}, "Cu on Li": {"energy_in_the_laboratory_eV": 3047, "eV_Å²": {"r²SCAN": 408.0, "ZBL": 471.0}}}}, {"energy_eV": 1000, "area_Å²": {"r²SCAN": 0.307, "LDA": 0.307, "PBE0": 0.307, "ωB97M-V": 0.307, "MP2": 0.307, "CCSD(T)": 0.306, "ZBL": 0.343, "Kr–C": 0.364, "Molière": 0.37}, "formulas'_errors_in_%_of_r²SCAN's_area": {"ZBL": 11.8, "Kr–C": 18.5, "Molière": 20.7}, "nuclear_stopping": {"Li on Cu": {"energy_in_the_laboratory_eV": 1109, "eV_Å²": {"r²SCAN": 60.4, "ZBL": 67.5}}, "Cu on Li": {"energy_in_the_laboratory_eV": 10156, "eV_Å²": {"r²SCAN": 553.0, "ZBL": 618.0}}}}, {"energy_eV": 3000, "area_Å²": {"r²SCAN": 0.119, "LDA": 0.119, "PBE0": 0.119, "ωB97M-V": 0.119, "MP2": 0.119, "CCSD(T)": 0.119, "ZBL": 0.125, "Kr–C": 0.129, "Molière": 0.125}, "formulas'_errors_in_%_of_r²SCAN's_area": {"ZBL": 4.8, "Kr–C": 8.5, "Molière": 5.1}, "nuclear_stopping": {"Li on Cu": {"energy_in_the_laboratory_eV": 3328, "eV_Å²": {"r²SCAN": 70.3, "ZBL": 73.6}}, "Cu on Li": {"energy_in_the_laboratory_eV": 30469, "eV_Å²": {"r²SCAN": 643.0, "ZBL": 674.0}}}}]}, "electronic_states": {"about": "In r²SCAN. The screening is the energy as a share of the bare nuclei's repulsion. The spin is the excess of electrons with one spin over those with the other, or 2S. Where S² is well over S(S + 1), the determinant mixes several spin states, and its spin needn't be the true ground state's. Other methods' spins are given where their lowest configuration's differs. A dipole is positive if the second atom's end is. The next configuration's energy is over the lowest's, and is given only where one that was run lies within 1 eV. It has to differ in its numbers of σ, π, δ or φ electrons, or of doubly filled orbitals.", "values": [{"distance_Å": 0.07, "screening": 0.597, "electrons": "15 σ, 13 π, 4 δ", "spin": 2, "S²": 2.0, "highest_filled_level_eV": -4.4, "dipole_D": -0.26, "next_configuration_eV": 0.72, "starts_tried": 10}, {"distance_Å": 0.1, "screening": 0.5, "electrons": "15 σ, 13 π, 4 δ", "spin": 2, "S²": 2.0, "highest_filled_level_eV": -4.35, "dipole_D": -0.28, "next_configuration_eV": 0.73, "starts_tried": 11}, {"distance_Å": 0.125, "screening": 0.437, "electrons": "15 σ, 13 π, 4 δ", "spin": 2, "S²": 2.0, "highest_filled_level_eV": -4.31, "dipole_D": -0.23, "next_configuration_eV": 0.7, "starts_tried": 11}, {"distance_Å": 0.15, "screening": 0.383, "electrons": "15 σ, 13 π, 4 δ", "spin": 2, "S²": 2.0, "highest_filled_level_eV": -4.25, "dipole_D": -0.17, "next_configuration_eV": 0.65, "starts_tried": 11}, {"distance_Å": 0.2, "screening": 0.294, "electrons": "15 σ, 13 π, 4 δ", "spin": 2, "S²": 2.0, "highest_filled_level_eV": -4.12, "dipole_D": -0.16, "next_configuration_eV": 0.4, "starts_tried": 11}, {"distance_Å": 0.25, "screening": 0.225, "electrons": "15 σ, 13 π, 4 δ", "spin": 2, "S²": 2.0, "highest_filled_level_eV": -4.01, "dipole_D": -0.24, "spin_in_other_methods": {"LDA": 0, "ωB97M-V": 0, "MP2": 0, "CCSD(T)": 0}, "next_configuration_eV": 0.23, "starts_tried": 11}, {"distance_Å": 0.3, "screening": 0.174, "electrons": "15 σ, 13 π, 4 δ", "spin": 2, "S²": 2.0, "highest_filled_level_eV": -3.94, "dipole_D": -0.38, "spin_in_other_methods": {"LDA": 0, "ωB97M-V": 0, "MP2": 0, "CCSD(T)": 0}, "next_configuration_eV": 0.16, "starts_tried": 11}, {"distance_Å": 0.35, "screening": 0.138, "electrons": "15 σ, 13 π, 4 δ", "spin": 2, "S²": 2.0, "highest_filled_level_eV": -3.89, "dipole_D": -0.54, "spin_in_other_methods": {"LDA": 0, "PBE0": 0, "ωB97M-V": 0, "MP2": 0, "CCSD(T)": 0}, "next_configuration_eV": 0.13, "starts_tried": 12}, {"distance_Å": 0.4, "screening": 0.111, "electrons": "15 σ, 13 π, 4 δ", "spin": 2, "S²": 2.0, "highest_filled_level_eV": -3.83, "dipole_D": -0.71, "spin_in_other_methods": {"LDA": 0, "PBE0": 0, "ωB97M-V": 0, "MP2": 0, "CCSD(T)": 0}, "next_configuration_eV": 0.11, "starts_tried": 12}, {"distance_Å": 0.45, "screening": 0.0914, "electrons": "15 σ, 13 π, 4 δ", "spin": 2, "S²": 2.0, "highest_filled_level_eV": -3.77, "dipole_D": -0.91, "spin_in_other_methods": {"LDA": 0, "PBE0": 0, "ωB97M-V": 0, "MP2": 0, "CCSD(T)": 0}, "next_configuration_eV": 0.08, "starts_tried": 11}, {"distance_Å": 0.5, "screening": 0.0759, "electrons": "15 σ, 13 π, 4 δ", "spin": 2, "S²": 2.0, "highest_filled_level_eV": -3.68, "dipole_D": -1.14, "spin_in_other_methods": {"LDA": 0, "PBE0": 0, "ωB97M-V": 0, "MP2": 0, "CCSD(T)": 0}, "next_configuration_eV": 0.04, "starts_tried": 11}, {"distance_Å": 0.6, "screening": 0.0525, "electrons": "16 σ, 12 π, 4 δ", "spin": 0, "S²": 0.0, "highest_filled_level_eV": -3.65, "dipole_D": -4.99, "spin_in_other_methods": {"Hartree–Fock": 2}, "next_configuration_eV": 0.08, "starts_tried": 10}, {"distance_Å": 0.7, "screening": 0.0357, "electrons": "16 σ, 12 π, 4 δ", "spin": 0, "S²": 0.0, "highest_filled_level_eV": -3.64, "dipole_D": -5.4, "spin_in_other_methods": {"Hartree–Fock": 2}, "next_configuration_eV": 0.27, "starts_tried": 10}, {"distance_Å": 0.8, "screening": 0.024, "electrons": "16 σ, 12 π, 4 δ", "spin": 0, "S²": 0.0, "highest_filled_level_eV": -3.79, "dipole_D": -5.09, "spin_in_other_methods": {"Hartree–Fock": 2}, "next_configuration_eV": 0.58, "starts_tried": 8}, {"distance_Å": 0.9, "screening": 0.0161, "electrons": "16 σ, 12 π, 4 δ", "spin": 0, "S²": 0.0, "highest_filled_level_eV": -4.02, "dipole_D": -4.48, "next_configuration_eV": 0.96, "starts_tried": 8}, {"distance_Å": 1.0, "screening": 0.0109, "electrons": "16 σ, 12 π, 4 δ", "spin": 0, "S²": 0.0, "highest_filled_level_eV": -4.26, "dipole_D": -4.01, "starts_tried": 8}, {"distance_Å": 1.1, "screening": 0.00735, "electrons": "16 σ, 12 π, 4 δ", "spin": 0, "S²": 0.0, "highest_filled_level_eV": -4.45, "dipole_D": -3.73, "starts_tried": 8}, {"distance_Å": 1.2, "screening": 0.00487, "electrons": "16 σ, 12 π, 4 δ", "spin": 0, "S²": 0.0, "highest_filled_level_eV": -4.59, "dipole_D": -3.6, "starts_tried": 8}, {"distance_Å": 1.3, "screening": 0.00301, "electrons": "16 σ, 12 π, 4 δ", "spin": 0, "S²": 0.0, "highest_filled_level_eV": -4.68, "dipole_D": -3.55, "starts_tried": 8}, {"distance_Å": 1.4, "screening": 0.00156, "electrons": "16 σ, 12 π, 4 δ", "spin": 0, "S²": 0.0, "highest_filled_level_eV": -4.73, "dipole_D": -3.56, "starts_tried": 8}, {"distance_Å": 1.5, "screening": 0.000379, "electrons": "16 σ, 12 π, 4 δ", "spin": 0, "S²": 0.0, "highest_filled_level_eV": -4.73, "dipole_D": -3.62, "starts_tried": 8}, {"distance_Å": 1.6, "screening": -0.000588, "electrons": "16 σ, 12 π, 4 δ", "spin": 0, "S²": 0.0, "highest_filled_level_eV": -4.69, "dipole_D": -3.72, "starts_tried": 8}, {"distance_Å": 1.8, "screening": -0.00203, "electrons": "16 σ, 12 π, 4 δ", "spin": 0, "S²": 0.0, "highest_filled_level_eV": -4.53, "dipole_D": -4.0, "starts_tried": 14}]}, "convergence_with_the_basis": [{"distance_Å": 0.15, "r²SCAN_eV": {"double_zeta": 3207.6, "triple_zeta": 3199.0, "quadruple_zeta": 3197.9}, "triple_over_quadruple_in_%": 0.0}, {"distance_Å": 0.45, "r²SCAN_eV": {"double_zeta": 256.6, "triple_zeta": 254.5, "quadruple_zeta": 254.2}, "triple_over_quadruple_in_%": 0.1}, {"distance_Å": 0.8, "r²SCAN_eV": {"double_zeta": 37.87, "triple_zeta": 37.53, "quadruple_zeta": 37.5}, "triple_over_quadruple_in_%": 0.1}, {"distance_Å": 1.3, "r²SCAN_eV": {"double_zeta": 2.991, "triple_zeta": 2.902, "quadruple_zeta": 2.888}, "triple_over_quadruple_in_%": 0.5}], "against_VASP": {"about": "How close VASP's PAW files can come. These are other runs than those above: r²SCAN without spin and with Fermi smearing of 0.3 eV, for the pair and its atoms, so that both codes treat spin and occupations alike. The values are free energies. VASP had its PBE-made files, a cubic box of 11 Å and the stated cutoff. Its error is against PySCF with all electrons, and includes those of its frozen cores, its overlapping spheres, its cutoff and its box, and that of PySCF's basis. The box's reached 3.5% in tests with Cs, at 3 eV. VASP's error is given as a percentage only where the all-electron repulsion is over 3 eV. A null is a run that didn't converge or finish, as VASP's may not where its spheres overlap far.", "values": [{"distance_Å": 0.5, "all_electrons_eV": 190.2, "VASP_eV": {"Li and Cu at 400 eV": 63.61, "Li_sv and Cu_pv at 500 eV": 113.9, "Li_AE_GW and Cu_sv_GW at 900 eV": 310.7}, "error_in_%": {"Li and Cu at 400 eV": -66.5, "Li_sv and Cu_pv at 500 eV": -40.1, "Li_AE_GW and Cu_sv_GW at 900 eV": 63.4}}, {"distance_Å": 0.6, "all_electrons_eV": 109.6, "VASP_eV": {"Li and Cu at 400 eV": 32.77, "Li_sv and Cu_pv at 500 eV": -10.22, "Li_AE_GW and Cu_sv_GW at 900 eV": 156.2}, "error_in_%": {"Li and Cu at 400 eV": -70.1, "Li_sv and Cu_pv at 500 eV": -109.3, "Li_AE_GW and Cu_sv_GW at 900 eV": 42.6}}, {"distance_Å": 0.7, "all_electrons_eV": 63.82, "VASP_eV": {"Li and Cu at 400 eV": 16.97, "Li_sv and Cu_pv at 500 eV": -49.51, "Li_AE_GW and Cu_sv_GW at 900 eV": 78.78}, "error_in_%": {"Li and Cu at 400 eV": -73.4, "Li_sv and Cu_pv at 500 eV": -177.6, "Li_AE_GW and Cu_sv_GW at 900 eV": 23.4}}, {"distance_Å": 0.8, "all_electrons_eV": 37.53, "VASP_eV": {"Li and Cu at 400 eV": 9.506, "Li_sv and Cu_pv at 500 eV": -35.14, "Li_AE_GW and Cu_sv_GW at 900 eV": 41.56}, "error_in_%": {"Li and Cu at 400 eV": -74.7, "Li_sv and Cu_pv at 500 eV": -193.6, "Li_AE_GW and Cu_sv_GW at 900 eV": 10.7}}, {"distance_Å": 0.9, "all_electrons_eV": 22.46, "VASP_eV": {"Li and Cu at 400 eV": 6.394, "Li_sv and Cu_pv at 500 eV": -8.386, "Li_AE_GW and Cu_sv_GW at 900 eV": 23.58}, "error_in_%": {"Li and Cu at 400 eV": -71.5, "Li_sv and Cu_pv at 500 eV": -137.3, "Li_AE_GW and Cu_sv_GW at 900 eV": 5.0}}, {"distance_Å": 1.0, "all_electrons_eV": 13.7, "VASP_eV": {"Li and Cu at 400 eV": 5.129, "Li_sv and Cu_pv at 500 eV": 6.872, "Li_AE_GW and Cu_sv_GW at 900 eV": 14.23}, "error_in_%": {"Li and Cu at 400 eV": -62.6, "Li_sv and Cu_pv at 500 eV": -49.9, "Li_AE_GW and Cu_sv_GW at 900 eV": 3.8}}, {"distance_Å": 1.1, "all_electrons_eV": 8.466, "VASP_eV": {"Li and Cu at 400 eV": 4.301, "Li_sv and Cu_pv at 500 eV": 8.913, "Li_AE_GW and Cu_sv_GW at 900 eV": 8.858}, "error_in_%": {"Li and Cu at 400 eV": -49.2, "Li_sv and Cu_pv at 500 eV": 5.3, "Li_AE_GW and Cu_sv_GW at 900 eV": 4.6}}, {"distance_Å": 1.2, "all_electrons_eV": 5.181, "VASP_eV": {"Li and Cu at 400 eV": 3.361, "Li_sv and Cu_pv at 500 eV": 6.076, "Li_AE_GW and Cu_sv_GW at 900 eV": 5.453}, "error_in_%": {"Li and Cu at 400 eV": -35.1, "Li_sv and Cu_pv at 500 eV": 17.3, "Li_AE_GW and Cu_sv_GW at 900 eV": 5.2}}, {"distance_Å": 1.3, "all_electrons_eV": 3.007, "VASP_eV": {"Li and Cu at 400 eV": 2.295, "Li_sv and Cu_pv at 500 eV": 3.537, "Li_AE_GW and Cu_sv_GW at 900 eV": 3.163}, "error_in_%": {"Li and Cu at 400 eV": -23.7, "Li_sv and Cu_pv at 500 eV": 17.6, "Li_AE_GW and Cu_sv_GW at 900 eV": 5.2}}, {"distance_Å": 1.4, "all_electrons_eV": 1.5, "VASP_eV": {"Li and Cu at 400 eV": 1.241, "Li_sv and Cu_pv at 500 eV": 1.768, "Li_AE_GW and Cu_sv_GW at 900 eV": 1.582}}, {"distance_Å": 1.5, "all_electrons_eV": 0.424, "VASP_eV": {"Li and Cu at 400 eV": 0.338, "Li_sv and Cu_pv at 500 eV": 0.568, "Li_AE_GW and Cu_sv_GW at 900 eV": 0.47}}, {"distance_Å": 1.6, "all_electrons_eV": -0.354, "VASP_eV": {"Li and Cu at 400 eV": -0.376, "Li_sv and Cu_pv at 500 eV": -0.274, "Li_AE_GW and Cu_sv_GW at 900 eV": -0.326}}]}, "run_times": ["a free atom's levels in PySCF, in r²SCAN and then Hartree–Fock, to choose its frozen core, 2 runs (1 atoms): 3 s each on 16 vCPUs (AMD EPYC).", "all-electron runs of a free atom in PySCF: a search of its configurations in r²SCAN, and then LDA, PBE0, ωB97M-V, Hartree–Fock, MP2 and CCSD(T), 2 runs (1 atoms): 7 to 70 s each on 16 vCPUs (AMD EPYC).", "all-electron runs of the pair at each distance in PySCF: a search of its configurations in r²SCAN, and then LDA, PBE0, ωB97M-V, Hartree–Fock, MP2 and CCSD(T) (2 atoms): 2,004 s on 16 vCPUs (Intel Xeon).", "a search of the pair's configurations, in all-electron Hartree–Fock in PySCF (2 atoms): 121 s on 16 vCPUs (AMD EPYC).", "all-electron runs of a free atom in PySCF, from each high-spin filling of its s and d orbitals: r²SCAN, LDA, PBE0, ωB97M-V, Hartree–Fock, MP2 and CCSD(T) (1 atoms): 85 s on 16 vCPUs (AMD EPYC).", "all-electron r²SCAN single points without spin in PySCF, of the pair and its atoms (2 atoms): 24 s on 16 vCPUs (AMD EPYC)."]}